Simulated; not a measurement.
{"formula": "CsSm2AgS4", "space_group": "Cmcm", "property": "electric field gradients and quadrupole couplings", "method": {"name": "r²SCAN+rVV10", "program": "our DFT code", "known_error": "In our tests on 74 crystals, 83 quadrupole couplings of various elements lay typically 10% from the measured ones, and within 25% four times in five, though small ones can be far off."}, "notes": ["The gradients are for atoms at rest. Vzz is the tensor's principal value of largest size. A coupling is the size of eQVzz/h, for the isotope's tabulated quadrupole moment Q (Stone, IAEA, INDC(NDS)-0833, 2021). A site's number counts its element's sites in the structure's order.", "Any hyperfine field from the 4f moments of Sm is left out.", "The remaining notes are on the crystal's structure and ground state.", "Sm is calculated as trivalent, with its 4f electrons held in the core, so their moment and levels are left out. Its PAW file is pslibrary's, regenerated with an added f projector that was set by agreement with VASP.", "Sm's empty 4f level may really lie below the conduction band, and narrow the gap.", "r²SCAN+rVV10 puts Cu's and Ag's filled d levels too high, so such a compound's gap is typically 0.6 to 1.1 eV too narrow, and can close."], "structure": {"cell": {"a": 4.142, "b": 14.103, "c": 14.348}, "sites": [["Cs", "4c", 0, 0.1124, 0.25], ["Ag", "4c", 0, 0.8331, 0.25], ["Sm", "8f", 0, 0.3678, 0.0632], ["S", "4a", 0, 0, 0], ["S", "4c", 0, 0.431, 0.25], ["S", "8f", 0, 0.2589, 0.6002]], "relaxed_in": "r²SCAN+rVV10", "starting_structure": "a calculated one from the Alexandria database"}, "values": {"sites": {"Cs": {"Vzz_1e21_V_per_m2": -3.22, "asymmetry": 0.3, "isotope": "133Cs", "quadrupole_coupling_size_MHz": 0.267, "highest_NQR_line_MHz": 0.057}, "Ag": {"Vzz_1e21_V_per_m2": -4.53, "asymmetry": 0.21}, "Sm": {"Vzz_1e21_V_per_m2": null}, "S1": {"Vzz_1e21_V_per_m2": 2.33, "asymmetry": 0.79, "Vzz_axis": "along a", "isotope": "33S", "quadrupole_coupling_size_MHz": 3.91, "highest_NQR_line_MHz": 2.15}, "S2": {"Vzz_1e21_V_per_m2": 4.13, "asymmetry": 0.57, "Vzz_axis": "along a", "isotope": "33S", "quadrupole_coupling_size_MHz": 6.92, "highest_NQR_line_MHz": 3.64}, "S3": {"Vzz_1e21_V_per_m2": 3.92, "asymmetry": 0.17, "Vzz_axis": "along its bonds to Ag and Sm", "isotope": "33S", "quadrupole_coupling_size_MHz": 6.58, "highest_NQR_line_MHz": 3.31}}}, "ground_state": {"method": "r²SCAN+rVV10", "program": "our DFT code", "energy_above_hull_meV_per_atom": 5, "magnetic_order_without_4f_moments": "none"}, "notes_on_the_results": {"notes": ["In 10²¹ V/m², Vzz comes out as +3.73 (asymmetry 0.13) at Sm. That isn't given as a value, since the 4f electrons are frozen as a round shell, which leaves out their own gradient.", "By Löwdin's projections, S1's p orbital along the axis of Vzz holds 1.59 electrons, and the two across it 1.64 each on average; S2's p orbital along the axis of Vzz holds 1.58 electrons, and the two across it 1.62 each on average; S3's p orbital along the axis of Vzz holds 1.57 electrons, and the two across it 1.61 each on average. These counts move charge from anions to cations, so they compare only between sites with like neighbours, and to about 0.03 electron. In our tests an imbalance of under 0.2 electron followed the gradient poorly."]}, "run_times": {"this_property": ["Our DFT code, r²SCAN+rVV10 single point with electric field gradients (16 atoms, 96 k-points): 11 s on 16 vCPUs (Intel Xeon).", "Our DFT code, r²SCAN+rVV10 single point (16 atoms, 96 k-points): 15 s on 16 vCPUs (Intel Xeon).", "Together these used 6.9 vCPU-minutes."]}}